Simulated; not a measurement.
{"material": "amorphous Si₀.₈Al₀.₂O₀.₇₆N₀.₇₆ on GaN", "family": "amorphous insulators on GaN and silicon carbide", "design": {"channel": "GaN", "host": "Si", "guest": "Al", "share": 0.2, "nitrogen": 0.5}, "what": "one periodic stack of amorphous Si₀.₈Al₀.₂O₀.₇₆N₀.₇₆ and GaN(0001), with two interfaces", "formula": "Al11Ga120H18N165O46Si44", "method": "Quenched from the melt with the learned potential PET-MAD, and partly relaxed in r²SCAN with the channel's inner planes held. The barriers use this stack's line-up, HSE06 edges for the channel, and dielectric-dependent PBE0 edges for the vibrating glass. The channel is two mirrored halves, whose backs are capped with hydrogen and face each other across a gap.", "check_against_measurements": {"summary": "Barriers for holes were compared with 18 photoemission values from three groups, mostly of simple oxides on GaN. A change of insulator within one group's values was 0.63 eV off, against 1.03 eV for predicting no change, but among the metal oxides alone it was hardly better than predicting no change. Barriers for electrons failed the same check (1.6 eV off, no better than no change), and oxynitrides, the interface's own dipole and the other properties are unchecked.", "properties": {"barrier for holes": {"bar": "missed, with an error in a change of 0.63 eV, where 0.5 was allowed and predicting no change gives 1.03", "least_change_taken_as_resolved": "0.65 eV"}}, "failed": {"barrier for electrons": "an error in a change of 1.63 eV, against a bar of 0.50 and 1.60 for predicting no change"}}, "known_limit": "Against 12 measured cases on GaN and SiC, ten of this method's conduction edges were within about 0.8 eV, as often high as low. MgO's was about 3 eV too low, and that of an oxide of Al and Ti 1.5 eV too high. So a change in the barrier for electrons between insulators was no better than predicting none.", "caveats": ["By our own rule, a cell is partly crystallised if its cations' strongest Bragg peak is over half a perfect crystal's. Glassy ones have 0.15 to 0.4 of it, and some lie between.", "The hybrid's gaps of these glasses can miss those of real films by about 2 eV either way. Silica's is 9.9 eV against a measured 8.9 (Afanas'ev and Stesmans, 2000), and MgO's barriers on GaN are 2.3 eV for holes and 0.1 for electrons, against a measured 1.2 and 2.8 (Supardan and colleagues, 2019)."], "against_photoemission": "This very pair wasn't compared. In the check's SiO₂ on GaN, the barrier for holes is within 0.1 eV of the median of 2 series of measurements (whose values span 1.2 eV). In the check's Si₃N₄ on GaN, the barrier for holes is 0.53 eV above one group's measured value. Nitrogen moves the valence edge, and this design may miss by another amount.", "quench_ps": 13.8, "partly_crystallised": false, "strongest_bragg_peak_of_the_cations": 0.209, "barriers_ev": {"electrons": 2.967, "holes": -0.006}, "r2scan_gap_at_one_k_point_ev": 0.933, "largest_force_left_ev_angstrom": 0.036, "structure_from_learned_potential": {"lattice_angstrom": [[9.567, 5.524, 0.0], [-9.567, 5.524, 0.0], [0.0, 0.0, 47.683]], "sites_fractional": [["Ga", 0.0024, 0.5026, 0.5873], ["Ga", 0.1698, 0.8449, 0.5891], ["Ga", 0.006, 0.0119, 0.589], ["Ga", 0.162, 0.3334, 0.5929], ["Ga", 0.3404, 0.6743, 0.5859], ["Ga", 0.3417, 0.1721, 0.5875], ["Ga", 0.4978, 0.5002, 0.5852], ["Ga", 0.674, 0.8439, 0.583], ["Ga", 0.497, 0.0025, 0.5873], ["Ga", 0.6755, 0.3539, 0.5907], ["Ga", 0.847, 0.6808, 0.5885], ["Ga", 0.8324, 0.1716, 0.5868], ["N", 0.1716, 0.6763, 0.5774], ["N", 0.3322, 0.0031, 0.5736], ["N", 0.1751, 0.1769, 0.5763], ["N", 0.3283, 0.5014, 0.576], ["N", 0.5015, 0.8369, 0.5724], ["N", 0.5059, 0.34, 0.5736], ["N", 0.6698, 0.6704, 0.5761], ["N", 0.8428, 0.0108, 0.573], ["N", 0.665, 0.1763, 0.5767], ["N", 0.8406, 0.511, 0.5746], ["N", 0.0078, 0.8463, 0.5742], ["N", 0.0026, 0.3358, 0.5742], ["Ga", 0.1667, 0.6683, 0.5342], ["Ga", 0.3326, 0.0001, 0.5334], ["Ga", 0.1678, 0.1685, 0.5348], ["Ga", 0.3309, 0.4985, 0.534], ["Ga", 0.4996, 0.834, 0.5323], ["Ga", 0.5009, 0.3329, 0.5333], ["Ga", 0.6677, 0.6665, 0.5337], ["Ga", 0.8363, 0.0027, 0.5328], ["Ga", 0.6664, 0.1686, 0.5346], ["Ga", 0.8335, 0.5006, 0.534], ["Ga", 0.0014, 0.8355, 0.5337], ["Ga", 0.0012, 0.3333, 0.5339], ["N", 0.0, 0.5, 0.5205], ["N", 0.1667, 0.8333, 0.5205], ["N", 0.0, 0.0, 0.5205], ["N", 0.1667, 0.3333, 0.5205], ["N", 0.3333, 0.6667, 0.5205], ["N", 0.3333, 0.1667, 0.5205], ["N", 0.5, 0.5, 0.5205], ["N", 0.6667, 0.8333, 0.5205], ["N", 0.5, 0.0, 0.5205], ["N", 0.6667, 0.3333, 0.5205], ["N", 0.8333, 0.6667, 0.5205], ["N", 0.8333, 0.1667, 0.5205], ["Ga", 0.0, 0.5, 0.4795], ["Ga", 0.1667, 0.8333, 0.4795], ["Ga", 0.0, 0.0, 0.4795], ["Ga", 0.1667, 0.3333, 0.4795], ["Ga", 0.3333, 0.6667, 0.4795], ["Ga", 0.3333, 0.1667, 0.4795], ["Ga", 0.5, 0.5, 0.4795], ["Ga", 0.6667, 0.8333, 0.4795], ["Ga", 0.5, 0.0, 0.4795], ["Ga", 0.6667, 0.3333, 0.4795], ["Ga", 0.8333, 0.6667, 0.4795], ["Ga", 0.8333, 0.1667, 0.4795], ["N", 0.1667, 0.6667, 0.4661], ["N", 0.3333, 1.0, 0.4661], ["N", 0.1667, 0.1667, 0.4661], ["N", 0.3333, 0.5, 0.4661], ["N", 0.5, 0.8333, 0.4661], ["N", 0.5, 0.3333, 0.4661], ["N", 0.6667, 0.6667, 0.4661], ["N", 0.8333, 1.0, 0.4661], ["N", 0.6667, 0.1667, 0.4661], ["N", 0.8333, 0.5, 0.4661], ["N", 0.0, 0.8333, 0.4661], ["N", 1.0, 0.3333, 0.4661], ["Ga", 0.1667, 0.6667, 0.425], ["Ga", 0.3333, 1.0, 0.425], ["Ga", 0.1667, 0.1667, 0.425], ["Ga", 0.3333, 0.5, 0.425], ["Ga", 0.5, 0.8333, 0.425], ["Ga", 0.5, 0.3333, 0.425], ["Ga", 0.6667, 0.6667, 0.425], ["Ga", 0.8333, 1.0, 0.425], ["Ga", 0.6667, 0.1667, 0.425], ["Ga", 0.8333, 0.5, 0.425], ["Ga", 0.0, 0.8333, 0.425], ["Ga", 1.0, 0.3333, 0.425], ["N", 0.0, 0.5, 0.4116], ["N", 0.1667, 0.8333, 0.4116], ["N", 0.0, 0.0, 0.4116], ["N", 0.1667, 0.3333, 0.4116], ["N", 0.3333, 0.6667, 0.4116], ["N", 0.3333, 0.1667, 0.4116], ["N", 0.5, 0.5, 0.4116], ["N", 0.6667, 0.8333, 0.4116], ["N", 0.5, 0.0, 0.4116], ["N", 0.6667, 0.3333, 0.4116], ["N", 0.8333, 0.6667, 0.4116], ["N", 0.8333, 0.1667, 0.4116], ["Ga", 0.0, 0.5, 0.3705], ["Ga", 0.1667, 0.8333, 0.3705], ["Ga", 0.0, 0.0, 0.3705], ["Ga", 0.1667, 0.3333, 0.3705], ["Ga", 0.3333, 0.6667, 0.3705], ["Ga", 0.3333, 0.1667, 0.3705], ["Ga", 0.5, 0.5, 0.3705], ["Ga", 0.6667, 0.8333, 0.3705], ["Ga", 0.5, 0.0, 0.3705], ["Ga", 0.6667, 0.3333, 0.3705], ["Ga", 0.8333, 0.6667, 0.3705], ["Ga", 0.8333, 0.1667, 0.3705], ["N", 0.1667, 0.6667, 0.3571], ["N", 0.3333, 1.0, 0.3571], ["N", 0.1667, 0.1667, 0.3571], ["N", 0.3333, 0.5, 0.3571], ["N", 0.5, 0.8333, 0.3571], ["N", 0.5, 0.3333, 0.3571], ["N", 0.6667, 0.6667, 0.3571], ["N", 0.8333, 1.0, 0.3571], ["N", 0.6667, 0.1667, 0.3571], ["N", 0.8333, 0.5, 0.3571], ["N", 0.0, 0.8333, 0.3571], ["N", 1.0, 0.3333, 0.3571], ["H", 0.3333, 1.0, 0.3357], ["H", 0.1667, 0.1667, 0.3357], ["H", 0.3333, 0.5, 0.3357], ["H", 0.5, 0.8333, 0.3357], ["H", 0.6667, 0.6667, 0.3357], ["H", 0.6667, 0.1667, 0.3357], ["H", 0.8333, 0.5, 0.3357], ["H", 0.0, 0.8333, 0.3357], ["H", 1.0, 0.3333, 0.3357], ["Ga", 0.0024, 0.4971, 0.9998], ["Ga", 0.1659, 0.8258, 0.9997], ["Ga", 0.9995, 0.9954, 0.0018], ["Ga", 0.1606, 0.3248, 0.9993], ["Ga", 0.3337, 0.6698, 0.9974], ["Ga", 0.3269, 0.1622, 0.9976], ["Ga", 0.5004, 0.5027, 0.9983], ["Ga", 0.6654, 0.8367, 0.0031], ["Ga", 0.5018, 0.0097, 0.9978], ["Ga", 0.6621, 0.3345, 0.0017], ["Ga", 0.8313, 0.6684, 0.0051], ["Ga", 0.83, 0.1681, 0.0014], ["N", 0.1677, 0.661, 0.0138], ["N", 0.3317, 0.9973, 0.0121], ["N", 0.1643, 0.1623, 0.0141], ["N", 0.3305, 0.4987, 0.0107], ["N", 0.4992, 0.8395, 0.0128], ["N", 0.4932, 0.3335, 0.0125], ["N", 0.6621, 0.6672, 0.0151], ["N", 0.8352, 0.0013, 0.0133], ["N", 0.6635, 0.1682, 0.0148], ["N", 0.835, 0.5006, 0.0127], ["N", 0.0015, 0.8332, 0.0152], ["N", 0.9994, 0.3326, 0.0144], ["Ga", 0.1672, 0.6658, 0.0543], ["Ga", 0.3337, 0.0001, 0.0535], ["Ga", 0.1673, 0.1666, 0.0546], ["Ga", 0.3328, 0.5001, 0.0531], ["Ga", 0.4985, 0.8344, 0.0541], ["Ga", 0.498, 0.3332, 0.0539], ["Ga", 0.6648, 0.666, 0.0556], ["Ga", 0.8343, 0.0008, 0.0549], ["Ga", 0.6655, 0.1659, 0.055], ["Ga", 0.8343, 0.4991, 0.0547], ["Ga", 0.0017, 0.8344, 0.0555], ["Ga", 0.0008, 0.3337, 0.0547], ["N", 0.0, 0.5, 0.0679], ["N", 0.1667, 0.8333, 0.0679], ["N", 0.0, 0.0, 0.0679], ["N", 0.1667, 0.3333, 0.0679], ["N", 0.3333, 0.6667, 0.0679], ["N", 0.3333, 0.1667, 0.0679], ["N", 0.5, 0.5, 0.0679], ["N", 0.6667, 0.8333, 0.0679], ["N", 0.5, 0.0, 0.0679], ["N", 0.6667, 0.3333, 0.0679], ["N", 0.8333, 0.6667, 0.0679], ["N", 0.8333, 0.1667, 0.0679], ["Ga", 0.0, 0.5, 0.1089], ["Ga", 0.1667, 0.8333, 0.1089], ["Ga", 0.0, 0.0, 0.1089], ["Ga", 0.1667, 0.3333, 0.1089], ["Ga", 0.3333, 0.6667, 0.1089], ["Ga", 0.3333, 0.1667, 0.1089], ["Ga", 0.5, 0.5, 0.1089], ["Ga", 0.6667, 0.8333, 0.1089], ["Ga", 0.5, 0.0, 0.1089], ["Ga", 0.6667, 0.3333, 0.1089], ["Ga", 0.8333, 0.6667, 0.1089], ["Ga", 0.8333, 0.1667, 0.1089], ["N", 0.1667, 0.6667, 0.1224], ["N", 0.3333, 1.0, 0.1224], ["N", 0.1667, 0.1667, 0.1224], ["N", 0.3333, 0.5, 0.1224], ["N", 0.5, 0.8333, 0.1224], ["N", 0.5, 0.3333, 0.1224], ["N", 0.6667, 0.6667, 0.1224], ["N", 0.8333, 1.0, 0.1224], ["N", 0.6667, 0.1667, 0.1224], ["N", 0.8333, 0.5, 0.1224], ["N", 0.0, 0.8333, 0.1224], ["N", 1.0, 0.3333, 0.1224], ["Ga", 0.1667, 0.6667, 0.1634], ["Ga", 0.3333, 1.0, 0.1634], ["Ga", 0.1667, 0.1667, 0.1634], ["Ga", 0.3333, 0.5, 0.1634], ["Ga", 0.5, 0.8333, 0.1634], ["Ga", 0.5, 0.3333, 0.1634], ["Ga", 0.6667, 0.6667, 0.1634], ["Ga", 0.8333, 1.0, 0.1634], ["Ga", 0.6667, 0.1667, 0.1634], ["Ga", 0.8333, 0.5, 0.1634], ["Ga", 0.0, 0.8333, 0.1634], ["Ga", 1.0, 0.3333, 0.1634], ["N", 0.0, 0.5, 0.1768], ["N", 0.1667, 0.8333, 0.1768], ["N", 0.0, 0.0, 0.1768], ["N", 0.1667, 0.3333, 0.1768], ["N", 0.3333, 0.6667, 0.1768], ["N", 0.3333, 0.1667, 0.1768], ["N", 0.5, 0.5, 0.1768], ["N", 0.6667, 0.8333, 0.1768], ["N", 0.5, 0.0, 0.1768], ["N", 0.6667, 0.3333, 0.1768], ["N", 0.8333, 0.6667, 0.1768], ["N", 0.8333, 0.1667, 0.1768], ["Ga", 0.0, 0.5, 0.2179], ["Ga", 0.1667, 0.8333, 0.2179], ["Ga", 0.0, 0.0, 0.2179], ["Ga", 0.1667, 0.3333, 0.2179], ["Ga", 0.3333, 0.6667, 0.2179], ["Ga", 0.3333, 0.1667, 0.2179], ["Ga", 0.5, 0.5, 0.2179], ["Ga", 0.6667, 0.8333, 0.2179], ["Ga", 0.5, 0.0, 0.2179], ["Ga", 0.6667, 0.3333, 0.2179], ["Ga", 0.8333, 0.6667, 0.2179], ["Ga", 0.8333, 0.1667, 0.2179], ["N", 0.1667, 0.6667, 0.2313], ["N", 0.3333, 1.0, 0.2313], ["N", 0.1667, 0.1667, 0.2313], ["N", 0.3333, 0.5, 0.2313], ["N", 0.5, 0.8333, 0.2313], ["N", 0.5, 0.3333, 0.2313], ["N", 0.6667, 0.6667, 0.2313], ["N", 0.8333, 1.0, 0.2313], ["N", 0.6667, 0.1667, 0.2313], ["N", 0.8333, 0.5, 0.2313], ["N", 0.0, 0.8333, 0.2313], ["N", 1.0, 0.3333, 0.2313], ["H", 0.3333, 1.0, 0.2527], ["H", 0.1667, 0.1667, 0.2527], ["H", 0.3333, 0.5, 0.2527], ["H", 0.5, 0.8333, 0.2527], ["H", 0.6667, 0.6667, 0.2527], ["H", 0.6667, 0.1667, 0.2527], ["H", 0.8333, 0.5, 0.2527], ["H", 0.0, 0.8333, 0.2527], ["H", 1.0, 0.3333, 0.2527], ["O", 0.8886, 0.7042, 0.726], ["O", 0.4424, 0.118, 0.8635], ["N", 0.3836, 0.0269, 0.6757], ["Si", 0.9414, 0.8557, 0.7929], ["Si", 0.4718, 0.5766, 0.6461], ["N", 0.4526, 0.2524, 0.9097], ["Si", 0.4164, 0.6144, 0.7552], ["N", 0.1156, 0.3072, 0.6328], ["N", 0.3995, 0.1725, 0.6254], ["Si", 0.4923, 0.8477, 0.8081], ["O", 0.105, 0.7235, 0.6914], ["O", 0.996, 0.4708, 0.6245], ["O", 0.3601, 0.5323, 0.7259], ["N", 0.596, 0.02, 0.8132], ["N", 0.1712, 0.3573, 0.8774], ["N", 0.6693, 0.4267, 0.6283], ["N", 0.2325, 0.5928, 0.8551], ["Si", 0.0905, 0.0204, 0.7002], ["Si", 0.3631, 0.9643, 0.8781], ["Si", 0.5863, 0.5169, 0.8583], ["Si", 0.1131, 0.1836, 0.8831], ["Si", 0.9682, 0.383, 0.703], ["O", 0.0097, 0.6664, 0.8382], ["O", 0.0506, 0.2693, 0.7743], ["O", 0.4883, 0.3463, 0.6726], ["O", 0.5801, 0.258, 0.8009], ["Si", 0.578, 0.867, 0.6993], ["O", 0.9692, 0.0848, 0.8659], ["Si", 0.8272, 0.6825, 0.8996], ["Al", 0.3978, 0.104, 0.9348], ["Si", 0.6638, 0.4295, 0.8009], ["Si", 0.6762, 0.7019, 0.9506], ["O", 0.6535, 0.1584, 0.7591], ["Si", 0.8116, 0.756, 0.6973], ["N", 0.1932, 0.1469, 0.6757], ["Si", 0.8452, 0.2817, 0.8932], ["Si", 0.1401, 0.1337, 0.9478], ["O", 0.939, 0.1229, 0.6698], ["O", 0.5475, 0.5559, 0.9604], ["Si", 0.5281, 0.8638, 0.6371], ["Si", 0.6549, 0.1649, 0.7933], ["N", 0.9397, 0.6768, 0.9228], ["O", 0.1035, 0.1275, 0.9152], ["Si", 0.5377, 0.4382, 0.7462], ["Si", 0.2856, 0.7622, 0.8477], ["Si", 0.7573, 0.588, 0.6456], ["O", 0.5084, 0.624, 0.8657], ["Si", 0.0058, 0.8711, 0.6435], ["O", 0.8352, 0.1844, 0.6265], ["O", 0.7272, 0.7274, 0.9184], ["N", 0.3606, 0.7214, 0.9593], ["N", 0.4575, 0.8772, 0.8646], ["Al", 0.0639, 0.6205, 0.9375], ["N", 0.731, 0.2867, 0.9162], ["N", 0.3197, 0.7773, 0.8129], ["Al", 0.9937, 0.1002, 0.7584], ["Si", 0.3345, 0.6656, 0.9266], ["O", 0.4329, 0.6864, 0.6296], ["O", 0.8801, 0.249, 0.7234], ["O", 0.8229, 0.2432, 0.8006], ["Si", 0.3533, 0.0139, 0.6417], ["Si", 0.9736, 0.3319, 0.6401], ["O", 0.5427, 0.7772, 0.7504], ["N", 0.9489, 0.8757, 0.8289], ["O", 0.6733, 0.9153, 0.6179], ["O", 0.1725, 0.9016, 0.6316], ["N", 0.8933, 0.7146, 0.6273], ["O", 0.0432, 0.0066, 0.7801], ["N", 0.5337, 0.0461, 0.9548], ["Si", 0.7152, 0.8486, 0.7487], ["Si", 0.5049, 0.5761, 0.8042], ["O", 0.6401, 0.6447, 0.6479], ["O", 0.0162, 0.462, 0.9589], ["N", 0.4163, 0.3045, 0.7235], ["O", 0.1389, 0.4764, 0.7003], ["N", 0.5566, 0.7453, 0.8062], ["Si", 0.8257, 0.65, 0.7602], ["O", 0.3422, 0.9615, 0.9113], ["O", 0.0107, 0.9624, 0.9582], ["O", 0.4338, 0.4398, 0.625], ["Al", 0.6336, 0.3733, 0.9077], ["N", 0.4764, 0.5135, 0.7702], ["O", 0.76, 0.174, 0.8685], ["N", 0.4941, 0.7672, 0.9123], ["N", 0.995, 0.0096, 0.6291], ["O", 0.8208, 0.7198, 0.9668], ["Si", 0.9805, 0.2945, 0.9485], ["N", 0.8065, 0.609, 0.6799], ["Si", 0.0826, 0.16, 0.6526], ["N", 0.3852, 0.7647, 0.6985], ["N", 0.7916, 0.7789, 0.7693], ["Si", 0.126, 0.4855, 0.8812], ["Si", 0.4986, 0.3336, 0.6386], ["Si", 0.7416, 0.1138, 0.7378], ["Al", 0.2769, 0.8663, 0.6966], ["Si", 0.9813, 0.7943, 0.9506], ["N", 0.2096, 0.8565, 0.8607], ["O", 0.8093, 0.4631, 0.8142], ["N", 0.7095, 0.8182, 0.7111], ["N", 0.9252, 0.817, 0.8777], ["O", 0.6506, 0.3225, 0.9634], ["N", 0.2865, 0.1356, 0.9591], ["N", 0.6918, 0.4775, 0.7647], ["O", 0.3385, 0.494, 0.8174], ["Si", 0.689, 0.2108, 0.9491], ["Si", 0.9451, 0.6297, 0.7004], ["O", 0.2866, 0.61, 0.7695], ["N", 0.3941, 0.5219, 0.6773], ["N", 0.6267, 0.9118, 0.6657], ["O", 0.6228, 0.0139, 0.7153], ["N", 0.6131, 0.5285, 0.8211], ["Si", 0.3077, 0.5843, 0.699], ["Si", 0.9647, 0.5885, 0.8085], ["O", 0.9555, 0.2649, 0.9147], ["N", 0.8206, 0.1914, 0.9627], ["N", 0.9589, 0.7032, 0.7844], ["N", 0.4331, 0.9331, 0.6243], ["N", 0.1044, 0.2586, 0.9616], ["N", 0.1024, 0.7629, 0.9637], ["Al", 0.652, 0.0232, 0.8508], ["Al", 0.246, 0.5886, 0.8052], ["Si", 0.461, 0.4371, 0.6988], ["O", 0.9189, 0.3467, 0.6708], ["N", 0.7069, 0.8933, 0.8629], ["Al", 0.3502, 0.155, 0.6961], ["O", 0.9581, 0.43, 0.8783], ["O", 0.0335, 0.0737, 0.7247], ["O", 0.2123, 0.9857, 0.7136], ["N", 0.0543, 0.5015, 0.8007], ["Al", 0.3248, 0.4654, 0.8552], ["O", 0.2204, 0.1346, 0.8709], ["Si", 0.8742, 0.9184, 0.8583], ["Si", 0.9785, 0.3377, 0.791], ["Si", 0.5476, 0.7854, 0.8778], ["O", 0.6609, 0.8368, 0.9619], ["Al", 0.5294, 0.875, 0.9464], ["N", 0.704, 0.5289, 0.8833], ["Al", 0.7988, 0.0236, 0.6471], ["Si", 0.0362, 0.8131, 0.8519], ["N", 0.9662, 0.8785, 0.6799], ["N", 0.1768, 0.5842, 0.9125], ["Si", 0.3888, 0.2249, 0.8765], ["N", 0.8001, 0.0213, 0.7553], ["O", 0.9182, 0.4887, 0.7152], ["O", 0.6, 0.5438, 0.7178], ["N", 0.4314, 0.3732, 0.8596]]}, "structure_after_r2scan": {"lattice_angstrom": [[9.567, 5.524, 0.0], [-9.567, 5.524, 0.0], [0.0, 0.0, 47.683]], "sites_fractional": [["Ga", 0.0015, 0.4984, 0.588], ["Ga", 0.1686, 0.8409, 0.5896], ["Ga", 0.0048, 0.0074, 0.5895], ["Ga", 0.1606, 0.3287, 0.5934], ["Ga", 0.3402, 0.6713, 0.5866], ["Ga", 0.341, 0.1676, 0.5879], ["Ga", 0.4968, 0.4961, 0.5856], ["Ga", 0.6733, 0.8406, 0.5833], ["Ga", 0.4959, 0.9975, 0.5877], ["Ga", 0.6745, 0.3494, 0.5909], ["Ga", 0.846, 0.6764, 0.5889], ["Ga", 0.8314, 0.1678, 0.5872], ["N", 0.1707, 0.6723, 0.5775], ["N", 0.3316, 0.999, 0.5737], ["N", 0.1741, 0.1729, 0.5765], ["N", 0.328, 0.4984, 0.5762], ["N", 0.5011, 0.8335, 0.5725], ["N", 0.5047, 0.3362, 0.5737], ["N", 0.6689, 0.6669, 0.576], ["N", 0.8421, 0.0078, 0.5732], ["N", 0.6639, 0.172, 0.5767], ["N", 0.84, 0.5072, 0.5747], ["N", 0.0068, 0.8425, 0.5744], ["N", 0.0017, 0.3321, 0.5743], ["Ga", 0.1666, 0.668, 0.5346], ["Ga", 0.3325, 0.9997, 0.5336], ["Ga", 0.1676, 0.1681, 0.5351], ["Ga", 0.3307, 0.4983, 0.5343], ["Ga", 0.4994, 0.8337, 0.5326], ["Ga", 0.5009, 0.3326, 0.5335], ["Ga", 0.6676, 0.6661, 0.534], ["Ga", 0.8364, 0.0026, 0.5331], ["Ga", 0.6662, 0.1682, 0.5349], ["Ga", 0.8336, 0.5003, 0.5342], ["Ga", 0.0013, 0.8352, 0.534], ["Ga", 0.001, 0.3329, 0.5342], ["N", 0.0, 0.5, 0.5205], ["N", 0.1667, 0.8333, 0.5205], ["N", 0.0, 0.0, 0.5205], ["N", 0.1667, 0.3333, 0.5205], ["N", 0.3333, 0.6667, 0.5205], ["N", 0.3333, 0.1667, 0.5205], ["N", 0.5, 0.5, 0.5205], ["N", 0.6667, 0.8333, 0.5205], ["N", 0.5, 0.0, 0.5205], ["N", 0.6667, 0.3333, 0.5205], ["N", 0.8333, 0.6667, 0.5205], ["N", 0.8333, 0.1667, 0.5205], ["Ga", 0.0, 0.5, 0.4795], ["Ga", 0.1667, 0.8333, 0.4795], ["Ga", 0.0, 0.0, 0.4795], ["Ga", 0.1667, 0.3333, 0.4795], ["Ga", 0.3333, 0.6667, 0.4795], ["Ga", 0.3333, 0.1667, 0.4795], ["Ga", 0.5, 0.5, 0.4795], ["Ga", 0.6667, 0.8333, 0.4795], ["Ga", 0.5, 0.0, 0.4795], ["Ga", 0.6667, 0.3333, 0.4795], ["Ga", 0.8333, 0.6667, 0.4795], ["Ga", 0.8333, 0.1667, 0.4795], ["N", 0.1667, 0.6667, 0.4661], ["N", 0.3333, 1.0, 0.4661], ["N", 0.1667, 0.1667, 0.4661], ["N", 0.3333, 0.5, 0.4661], ["N", 0.5, 0.8333, 0.4661], ["N", 0.5, 0.3333, 0.4661], ["N", 0.6667, 0.6667, 0.4661], ["N", 0.8333, 1.0, 0.4661], ["N", 0.6667, 0.1667, 0.4661], ["N", 0.8333, 0.5, 0.4661], ["N", 0.0, 0.8333, 0.4661], ["N", 1.0, 0.3333, 0.4661], ["Ga", 0.1667, 0.6667, 0.425], ["Ga", 0.3333, 1.0, 0.425], ["Ga", 0.1667, 0.1667, 0.425], ["Ga", 0.3333, 0.5, 0.425], ["Ga", 0.5, 0.8333, 0.425], ["Ga", 0.5, 0.3333, 0.425], ["Ga", 0.6667, 0.6667, 0.425], ["Ga", 0.8333, 1.0, 0.425], ["Ga", 0.6667, 0.1667, 0.425], ["Ga", 0.8333, 0.5, 0.425], ["Ga", 0.0, 0.8333, 0.425], ["Ga", 1.0, 0.3333, 0.425], ["N", 0.0, 0.5, 0.4116], ["N", 0.1667, 0.8333, 0.4116], ["N", 0.0, 0.0, 0.4116], ["N", 0.1667, 0.3333, 0.4116], ["N", 0.3333, 0.6667, 0.4116], ["N", 0.3333, 0.1667, 0.4116], ["N", 0.5, 0.5, 0.4116], ["N", 0.6667, 0.8333, 0.4116], ["N", 0.5, 0.0, 0.4116], ["N", 0.6667, 0.3333, 0.4116], ["N", 0.8333, 0.6667, 0.4116], ["N", 0.8333, 0.1667, 0.4116], ["Ga", 0.0, 0.5, 0.3705], ["Ga", 0.1667, 0.8333, 0.3705], ["Ga", 0.0, 0.0, 0.3705], ["Ga", 0.1667, 0.3333, 0.3705], ["Ga", 0.3333, 0.6667, 0.3705], ["Ga", 0.3333, 0.1667, 0.3705], ["Ga", 0.5, 0.5, 0.3705], ["Ga", 0.6667, 0.8333, 0.3705], ["Ga", 0.5, 0.0, 0.3705], ["Ga", 0.6667, 0.3333, 0.3705], ["Ga", 0.8333, 0.6667, 0.3705], ["Ga", 0.8333, 0.1667, 0.3705], ["N", 0.1667, 0.6667, 0.3571], ["N", 0.3333, 1.0, 0.3571], ["N", 0.1667, 0.1667, 0.3571], ["N", 0.3333, 0.5, 0.3571], ["N", 0.5, 0.8333, 0.3571], ["N", 0.5, 0.3333, 0.3571], ["N", 0.6667, 0.6667, 0.3571], ["N", 0.8333, 1.0, 0.3571], ["N", 0.6667, 0.1667, 0.3571], ["N", 0.8333, 0.5, 0.3571], ["N", 0.0, 0.8333, 0.3571], ["N", 1.0, 0.3333, 0.3571], ["H", 0.3333, 1.0, 0.3357], ["H", 0.1667, 0.1667, 0.3357], ["H", 0.3333, 0.5, 0.3357], ["H", 0.5, 0.8333, 0.3357], ["H", 0.6667, 0.6667, 0.3357], ["H", 0.6667, 0.1667, 0.3357], ["H", 0.8333, 0.5, 0.3357], ["H", 0.0, 0.8333, 0.3357], ["H", 1.0, 0.3333, 0.3357], ["Ga", 0.0015, 0.4948, 0.9995], ["Ga", 0.1641, 0.8223, 0.9995], ["Ga", 0.9987, 0.9927, 0.0014], ["Ga", 0.159, 0.3211, 0.9991], ["Ga", 0.3324, 0.6673, 0.9974], ["Ga", 0.3256, 0.1587, 0.9974], ["Ga", 0.499, 0.5, 0.9984], ["Ga", 0.6648, 0.8337, 0.0028], ["Ga", 0.501, 0.0064, 0.9976], ["Ga", 0.6609, 0.3313, 0.0016], ["Ga", 0.8303, 0.6658, 0.005], ["Ga", 0.8283, 0.1655, 0.0015], ["N", 0.1666, 0.6583, 0.014], ["N", 0.3309, 0.9943, 0.0121], ["N", 0.1635, 0.1594, 0.0142], ["N", 0.329, 0.4958, 0.0108], ["N", 0.499, 0.8368, 0.0128], ["N", 0.4922, 0.331, 0.0125], ["N", 0.6614, 0.665, 0.0152], ["N", 0.8343, 0.9986, 0.0132], ["N", 0.662, 0.1652, 0.015], ["N", 0.8339, 0.4981, 0.0128], ["N", 0.0002, 0.8309, 0.0152], ["N", 0.9985, 0.3302, 0.0144], ["Ga", 0.167, 0.6655, 0.0542], ["Ga", 0.3336, 0.9996, 0.0533], ["Ga", 0.1671, 0.1663, 0.0545], ["Ga", 0.3324, 0.4997, 0.0529], ["Ga", 0.4986, 0.8344, 0.0539], ["Ga", 0.4977, 0.3329, 0.0537], ["Ga", 0.6647, 0.6659, 0.0555], ["Ga", 0.8343, 0.0004, 0.0547], ["Ga", 0.6652, 0.1655, 0.0549], ["Ga", 0.8342, 0.4988, 0.0546], ["Ga", 0.0016, 0.8343, 0.0553], ["Ga", 0.0006, 0.3336, 0.0546], ["N", 0.0, 0.5, 0.0679], ["N", 0.1667, 0.8333, 0.0679], ["N", 0.0, 0.0, 0.0679], ["N", 0.1667, 0.3333, 0.0679], ["N", 0.3333, 0.6667, 0.0679], ["N", 0.3333, 0.1667, 0.0679], ["N", 0.5, 0.5, 0.0679], ["N", 0.6667, 0.8333, 0.0679], ["N", 0.5, 0.0, 0.0679], ["N", 0.6667, 0.3333, 0.0679], ["N", 0.8333, 0.6667, 0.0679], ["N", 0.8333, 0.1667, 0.0679], ["Ga", 0.0, 0.5, 0.1089], ["Ga", 0.1667, 0.8333, 0.1089], ["Ga", 0.0, 0.0, 0.1089], ["Ga", 0.1667, 0.3333, 0.1089], ["Ga", 0.3333, 0.6667, 0.1089], ["Ga", 0.3333, 0.1667, 0.1089], ["Ga", 0.5, 0.5, 0.1089], ["Ga", 0.6667, 0.8333, 0.1089], ["Ga", 0.5, 0.0, 0.1089], ["Ga", 0.6667, 0.3333, 0.1089], ["Ga", 0.8333, 0.6667, 0.1089], ["Ga", 0.8333, 0.1667, 0.1089], ["N", 0.1667, 0.6667, 0.1224], ["N", 0.3333, 1.0, 0.1224], ["N", 0.1667, 0.1667, 0.1224], ["N", 0.3333, 0.5, 0.1224], ["N", 0.5, 0.8333, 0.1224], ["N", 0.5, 0.3333, 0.1224], ["N", 0.6667, 0.6667, 0.1224], ["N", 0.8333, 1.0, 0.1224], ["N", 0.6667, 0.1667, 0.1224], ["N", 0.8333, 0.5, 0.1224], ["N", 0.0, 0.8333, 0.1224], ["N", 1.0, 0.3333, 0.1224], ["Ga", 0.1667, 0.6667, 0.1634], ["Ga", 0.3333, 1.0, 0.1634], ["Ga", 0.1667, 0.1667, 0.1634], ["Ga", 0.3333, 0.5, 0.1634], ["Ga", 0.5, 0.8333, 0.1634], ["Ga", 0.5, 0.3333, 0.1634], ["Ga", 0.6667, 0.6667, 0.1634], ["Ga", 0.8333, 1.0, 0.1634], ["Ga", 0.6667, 0.1667, 0.1634], ["Ga", 0.8333, 0.5, 0.1634], ["Ga", 0.0, 0.8333, 0.1634], ["Ga", 1.0, 0.3333, 0.1634], ["N", 0.0, 0.5, 0.1768], ["N", 0.1667, 0.8333, 0.1768], ["N", 0.0, 0.0, 0.1768], ["N", 0.1667, 0.3333, 0.1768], ["N", 0.3333, 0.6667, 0.1768], ["N", 0.3333, 0.1667, 0.1768], ["N", 0.5, 0.5, 0.1768], ["N", 0.6667, 0.8333, 0.1768], ["N", 0.5, 0.0, 0.1768], ["N", 0.6667, 0.3333, 0.1768], ["N", 0.8333, 0.6667, 0.1768], ["N", 0.8333, 0.1667, 0.1768], ["Ga", 0.0, 0.5, 0.2179], ["Ga", 0.1667, 0.8333, 0.2179], ["Ga", 0.0, 0.0, 0.2179], ["Ga", 0.1667, 0.3333, 0.2179], ["Ga", 0.3333, 0.6667, 0.2179], ["Ga", 0.3333, 0.1667, 0.2179], ["Ga", 0.5, 0.5, 0.2179], ["Ga", 0.6667, 0.8333, 0.2179], ["Ga", 0.5, 0.0, 0.2179], ["Ga", 0.6667, 0.3333, 0.2179], ["Ga", 0.8333, 0.6667, 0.2179], ["Ga", 0.8333, 0.1667, 0.2179], ["N", 0.1667, 0.6667, 0.2313], ["N", 0.3333, 1.0, 0.2313], ["N", 0.1667, 0.1667, 0.2313], ["N", 0.3333, 0.5, 0.2313], ["N", 0.5, 0.8333, 0.2313], ["N", 0.5, 0.3333, 0.2313], ["N", 0.6667, 0.6667, 0.2313], ["N", 0.8333, 1.0, 0.2313], ["N", 0.6667, 0.1667, 0.2313], ["N", 0.8333, 0.5, 0.2313], ["N", 0.0, 0.8333, 0.2313], ["N", 1.0, 0.3333, 0.2313], ["H", 0.3333, 1.0, 0.2527], ["H", 0.1667, 0.1667, 0.2527], ["H", 0.3333, 0.5, 0.2527], ["H", 0.5, 0.8333, 0.2527], ["H", 0.6667, 0.6667, 0.2527], ["H", 0.6667, 0.1667, 0.2527], ["H", 0.8333, 0.5, 0.2527], ["H", 0.0, 0.8333, 0.2527], ["H", 1.0, 0.3333, 0.2527], ["O", 0.8859, 0.6908, 0.726], ["O", 0.4389, 0.1063, 0.864], ["N", 0.3811, 0.0159, 0.6759], ["Si", 0.9391, 0.8417, 0.7927], ["Si", 0.4703, 0.5672, 0.6464], ["N", 0.4475, 0.2416, 0.9101], ["Si", 0.4136, 0.5989, 0.7549], ["N", 0.1133, 0.2993, 0.6331], ["N", 0.3969, 0.1638, 0.6256], ["Si", 0.4902, 0.8339, 0.8079], ["O", 0.1021, 0.71, 0.6915], ["O", 0.9942, 0.4635, 0.625], ["O", 0.3593, 0.5172, 0.7252], ["N", 0.5938, 0.006, 0.8136], ["N", 0.1668, 0.3442, 0.8777], ["N", 0.6673, 0.4173, 0.6286], ["N", 0.2309, 0.5806, 0.8558], ["Si", 0.0868, 0.0083, 0.7003], ["Si", 0.3604, 0.9517, 0.8781], ["Si", 0.5808, 0.5036, 0.8582], ["Si", 0.1085, 0.1708, 0.883], ["Si", 0.965, 0.3701, 0.7036], ["O", 0.0097, 0.6551, 0.838], ["O", 0.0467, 0.2545, 0.7745], ["O", 0.4839, 0.3353, 0.6728], ["O", 0.5791, 0.2449, 0.8016], ["Si", 0.5756, 0.8544, 0.6997], ["O", 0.9651, 0.071, 0.8659], ["Si", 0.8237, 0.6711, 0.8993], ["Al", 0.3929, 0.0921, 0.9345], ["Si", 0.6621, 0.4163, 0.8011], ["Si", 0.6726, 0.6953, 0.9501], ["O", 0.6526, 0.1463, 0.7596], ["Si", 0.809, 0.7433, 0.6976], ["N", 0.1894, 0.1363, 0.6761], ["Si", 0.8415, 0.2715, 0.8933], ["Si", 0.1368, 0.1256, 0.9476], ["O", 0.9368, 0.117, 0.6699], ["O", 0.5443, 0.5509, 0.9607], ["Si", 0.5273, 0.8559, 0.6376], ["Si", 0.6527, 0.1513, 0.7938], ["N", 0.9344, 0.6653, 0.9231], ["O", 0.0957, 0.1156, 0.9154], ["Si", 0.5365, 0.4247, 0.7462], ["Si", 0.2826, 0.7489, 0.8476], ["Si", 0.7559, 0.5777, 0.646], ["O", 0.5042, 0.6112, 0.8659], ["Si", 0.0019, 0.8623, 0.6439], ["O", 0.8328, 0.1775, 0.6268], ["O", 0.726, 0.7195, 0.9182], ["N", 0.3584, 0.716, 0.9593], ["N", 0.4545, 0.8648, 0.865], ["Al", 0.0595, 0.6106, 0.9374], ["N", 0.7296, 0.2803, 0.9164], ["N", 0.3175, 0.7628, 0.8128], ["Al", 0.9897, 0.0856, 0.7587], ["Si", 0.3309, 0.659, 0.9266], ["O", 0.4333, 0.6785, 0.6298], ["O", 0.8764, 0.235, 0.7236], ["O", 0.821, 0.2294, 0.8012], ["Si", 0.351, 0.0051, 0.642], ["Si", 0.9716, 0.3241, 0.6406], ["O", 0.5389, 0.7615, 0.7498], ["N", 0.9454, 0.8614, 0.8287], ["O", 0.6725, 0.9082, 0.6183], ["O", 0.1701, 0.8945, 0.6314], ["N", 0.8908, 0.7057, 0.6276], ["O", 0.0411, 0.9924, 0.7799], ["N", 0.531, 0.0392, 0.9551], ["Si", 0.7119, 0.8344, 0.7487], ["Si", 0.5018, 0.562, 0.804], ["O", 0.6381, 0.6338, 0.6483], ["O", 0.0131, 0.4537, 0.9592], ["N", 0.4144, 0.2911, 0.7236], ["O", 0.1359, 0.4625, 0.7011], ["N", 0.554, 0.7314, 0.8058], ["Si", 0.8234, 0.6361, 0.7603], ["O", 0.3409, 0.948, 0.9115], ["O", 0.0078, 0.9541, 0.9584], ["O", 0.433, 0.4315, 0.625], ["Al", 0.6281, 0.3617, 0.907], ["N", 0.4738, 0.4993, 0.77], ["O", 0.7539, 0.1601, 0.8695], ["N", 0.4918, 0.7561, 0.9125], ["N", 0.9907, 0.001, 0.6295], ["O", 0.8166, 0.7126, 0.9668], ["Si", 0.977, 0.2863, 0.9485], ["N", 0.8046, 0.5966, 0.6802], ["Si", 0.0803, 0.1518, 0.6531], ["N", 0.3821, 0.7523, 0.6986], ["N", 0.7897, 0.7651, 0.769], ["Si", 0.123, 0.4735, 0.8814], ["Si", 0.4967, 0.3247, 0.639], ["Si", 0.7386, 0.0997, 0.7383], ["Al", 0.2733, 0.8542, 0.6966], ["Si", 0.9763, 0.7848, 0.9503], ["N", 0.2072, 0.8437, 0.8609], ["O", 0.8075, 0.451, 0.8148], ["N", 0.707, 0.8055, 0.7111], ["N", 0.9236, 0.805, 0.8777], ["O", 0.6491, 0.3158, 0.9638], ["N", 0.2825, 0.126, 0.9591], ["N", 0.6898, 0.4635, 0.7649], ["O", 0.3352, 0.4813, 0.8174], ["Si", 0.6863, 0.2042, 0.9491], ["Si", 0.9424, 0.6158, 0.7006], ["O", 0.2823, 0.5932, 0.7687], ["N", 0.39, 0.5099, 0.6771], ["N", 0.6259, 0.9031, 0.6662], ["O", 0.6182, 0.9999, 0.7161], ["N", 0.6092, 0.514, 0.8212], ["Si", 0.3043, 0.5719, 0.699], ["Si", 0.9629, 0.5754, 0.8085], ["O", 0.9506, 0.254, 0.915], ["N", 0.8174, 0.1845, 0.9629], ["N", 0.9566, 0.6895, 0.7844], ["N", 0.4307, 0.9237, 0.6244], ["N", 0.1013, 0.2508, 0.9618], ["N", 0.0953, 0.752, 0.9642], ["Al", 0.6496, 0.0101, 0.8511], ["Al", 0.2445, 0.5752, 0.8044], ["Si", 0.4554, 0.4254, 0.6994], ["O", 0.917, 0.34, 0.6712], ["N", 0.7039, 0.8798, 0.8631], ["Al", 0.347, 0.1436, 0.6962], ["O", 0.9551, 0.419, 0.8784], ["O", 0.0292, 0.0607, 0.7248], ["O", 0.2076, 0.9723, 0.7133], ["N", 0.0521, 0.4879, 0.801], ["Al", 0.32, 0.4536, 0.8552], ["O", 0.2156, 0.1203, 0.8716], ["Si", 0.871, 0.9048, 0.858], ["Si", 0.9758, 0.3242, 0.7912], ["Si", 0.5442, 0.7726, 0.8777], ["O", 0.6591, 0.8311, 0.9618], ["Al", 0.5271, 0.8684, 0.946], ["N", 0.699, 0.5179, 0.8835], ["Al", 0.7974, 0.0157, 0.6474], ["Si", 0.0344, 0.801, 0.8517], ["N", 0.9626, 0.8672, 0.68], ["N", 0.1725, 0.5718, 0.913], ["Si", 0.3838, 0.2122, 0.8767], ["N", 0.7961, 0.0067, 0.7559], ["O", 0.9163, 0.4763, 0.716], ["O", 0.5977, 0.5311, 0.7177], ["N", 0.4262, 0.3606, 0.8601]]}, "definitions": "The barrier for holes is the channel's valence edge less the insulator's, and that for electrons is the insulator's conduction edge less the channel's. By our own rule, the glass's valence edge passes over one filled level for every 20 anions, which in oxides usually puts it 0.2 to 0.7 eV under the highest, and with nitrogen can put it further. Its conduction edge passes over up to as many empty levels that are spread over fewer than ten atoms.", "run_times": ["r²SCAN and HSE06 on the channel's crystal (4 atoms): 11 s on 16 vCPUs (Intel Xeon).", "melt, quench and vibrations of the glass with PET-MAD, 6 runs (126 atoms): 1,090 to 1,171 s each on 4 vCPUs (Intel Xeon).", "r²SCAN relaxation of the glass in the DFT code, 5 runs (126 atoms): 115 to 308 s each on 16 vCPUs (AMD EPYC, Intel Xeon).", "levels of the glass in the DFT code, once with HSE06 and twice with dielectric-dependent PBE0, 5 runs (126 atoms): 149 to 231 s each on 16 vCPUs (AMD EPYC).", "r²SCAN relaxation of the glass in the DFT code, with no result: 765 s on 16 vCPUs (Intel Xeon).", "melt and quench of the insulator on the channel with PET-MAD, 10 runs (314 atoms): 1,015 to 2,697 s each on 16 vCPUs (AMD EPYC, Intel Xeon).", "r²SCAN relaxation of the stack in the DFT code, 10 runs (404 atoms): 300 to 1,037 s each on 16 vCPUs (AMD EPYC, Intel Xeon)."]}